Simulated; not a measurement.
{"formula": "NiGa2O4", "space_group": "Imma", "property": "orbital make-up of the electronic states", "method": {"name": "r²SCAN+U (U = 2.4 eV on Ni), with Löwdin's projections of the states", "program": "our DFT code", "known_error": "In our tests on eleven compounds of Cr to Ni, VASP's U, which acts on other orbitals than our DFT code's, gave the d states 1 to 9 points more of the valence edge, in one made the lowest empty state another band's, and moved the d states' centre up by up to 0.4 eV and the anion's p down by up to 0.6 in the five where those were compared, while another choice of orbitals often changes a share by 10 to 60% of itself."}, "notes": ["Our DFT code projects the states on free atoms' orbitals, made orthogonal by Löwdin's method, and our own script averages over energy, so counts and shares are approximate.", "A shell's centre is the mean energy of the middle 80% of its filled states, over all its element's atoms, and its marks are the means around their 10% and 90% points. Its count includes its share of the bonds, so a formally empty shell has one too.", "What a shell has below the lowest energy that is counted, as in the 2s bands of N, O and F, is left out, so its count can be short.", "Energies are from the valence-band top, and states are counted down to −12 eV, or −17 for Ga 4s. A shell may have gaps between its marks, so its centre is a mean and needn't be a level. Weight in a distant band can pull a mark far out, and the centre too.", "The U lowers the filled states of the shell that it acts on and raises the empty ones, so these figures depend on its size.", "The shares of the highest filled and the lowest empty state are means over any states that are degenerate with them. Those within 0.3 eV can differ, since a flatter band nearby can outweigh that state.", "The rest of the states lies in shells that aren't named, such as most elements' outer s, or in no orbital, as between the atoms. At the lowest empty state it is so large that the named shells are a poor description. Most metals' empty p shells aren't projected on, so their neighbours' counts and shares take in part of that weight.", "The remaining notes are on the crystal's structure and ground state.", "In our tests on oxides of divalent Mn or Ni, the gap in r²SCAN with a U was mostly too narrow, by up to 1.8 eV.", "r²SCAN+U can choose the wrong magnetic order, or give one to a crystal that really has none.", "With a U, an order of the d orbitals can distort a crystal far more than it really does."], "caution": "The crystal's structure or ground state is in some doubt; see the notes after the results.", "values": {"filled_shells": {"Ni 3d": {"electrons_per_atom": 8.1, "centre_eV": -3.12, "lower_mark_eV": -5.5, "upper_mark_eV": -0.9}, "Ga 4s": {"electrons_per_atom": 0.5, "centre_eV": -6.13, "lower_mark_eV": -6.7, "upper_mark_eV": -3.5}, "Ga 4p": {"electrons_per_atom": 0.7, "centre_eV": -4.13, "lower_mark_eV": -5.9, "upper_mark_eV": -2.0}, "O 2p": {"electrons_per_atom": 5.0, "centre_eV": -3.17, "lower_mark_eV": -6.2, "upper_mark_eV": -1.0}}, "shares_within_0.3_eV_of_the_valence_band_top_percent": {"O 2p": 53, "Ni 3d": 44, "Ga 4p": 1, "the rest": 2}, "shares_within_0.3_eV_of_the_conduction_band_bottom_percent": {"Ni 3d": 66, "Ga 4s": 7, "O 2p": 5, "Ga 4p": 2, "the rest": 19}, "shares_of_the_highest_filled_state_percent": {"O 2p": 57, "Ni 3d": 41, "the rest": 2}, "shares_of_the_lowest_empty_state_percent": {"Ga 4s": 30, "Ni 3d": 5, "O 2p": 1, "the rest": 64}}, "structure": {"cell": {"a": 5.865, "b": 6.04, "c": 8.178}, "sites": [["Ni", "4e", 0, 0.25, 0.6334], ["Ga", "4a", 0, 0, 0], ["Ga", "4c", 0.25, 0.25, 0.25], ["O", "8h", 0, 0.0306, 0.2413], ["O", "8i", 0.2259, 0.25, 0.0069]], "relaxed_in": "r²SCAN+U (U = 2.4 eV on Ni)", "starting_structure": "a calculated one from the Materials Project"}, "ground_state": {"method": "r²SCAN+U", "program": "our DFT code", "energy_above_hull_meV_per_atom": 97, "magnetic_order": "antiferromagnetic"}, "notes_on_the_results": {"notes": ["The remaining notes are on the crystal's structure and ground state.", "The crystal's relaxation began in space group I4_1/amd with 14 atoms in the primitive cell, and didn't keep that symmetry.", "The crystal lies 97 meV per atom above another structure of this formula, one from OQMD in space group P4_122.", "The electrons with a U may settle in several states, and this is the lowest that a search found in this cell."]}, "run_times": {"this_property": ["Our DFT code, r²SCAN+U single point with density of states (28 atoms, 60 k-points, 630-point k-mesh for the density of states, spin-polarised): 87 s on 16 vCPUs (AMD EPYC)."]}}